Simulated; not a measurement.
{"formula": "CeRuB2", "space_group": "Pnma", "property": "Mössbauer parameters", "of": {"nucleus": "99Ru"}, "method": {"name": "r²SCAN", "program": "dft", "known_error": "In our tests its isomer shifts missed 11 measured ones by 0.06 mm/s on average, of a range of 1.9."}, "notes": ["The parameters are for atoms at rest. Velocities are for the γ ray of 89.4 keV. The coupling is eQVzz, for the excited level's tabulated quadrupole moment Q of +231 mb (Stone, IAEA, INDC(NDS)-0833, 2021).", "The isomer shift is against Ru metal, from the density at the nucleus by a straight line that is fitted to the measured shifts of 11 sites. Four of those are complex ions, which we calculated in salts of our own choice. We haven't compared this nucleus's calculated couplings with measured ones.", "Spin–orbit coupling is left out, which can move the gradients at and beside Ce. In our tests it moved some heavy elements' by next to nothing, and Bi's in Bi₂Se₃ by over half.", "The remaining notes are on the crystal's structure and ground state.", "r²SCAN leaves the 4f electron of trivalent Ce at the Fermi level, which can make an insulator a metal. A partly filled 4f shell has several states in r²SCAN, and a calculation can end in one that is up to 0.1 eV per atom above the lowest."], "structure": {"cell": {"a": 5.903, "b": 5.377, "c": 6.452}, "sites": [["Ce", "4c", 0.002, 0.25, 0.1548], ["Ru", "4c", 0.3077, 0.25, 0.8169], ["B", "8d", 0.1222, 0.0897, 0.5388]], "relaxed_in": "r²SCAN", "starting_structure": "a calculated one from the Materials Project"}, "values": {"sites": {"Ru": {"isomer_shift_mm_per_s": -0.2, "quadrupole_coupling_mm_per_s": 0.65, "Vzz_1e21_V_per_m2": 8.39, "asymmetry": 0.42, "Vzz_axis": "at 60° to its shortest bond (to B)"}}}, "ground_state": {"method": "r²SCAN", "program": "dft", "energy_above_hull_meV_per_atom": 0, "magnetic_order": "none"}, "notes_on_the_results": {"notes": ["By Löwdin's projections, Ru's d orbitals hold 7.13 electrons, and dxy + dx²−y² − (dxz + dyz)/2 − dz² is −0.22, with z along the axis of Vzz. These counts move charge from anions to cations, so they compare only between sites with like neighbours, and to about 0.03 electron. A positive imbalance makes Vzz more positive, but uneven p orbitals, which aren't counted, often outweigh it."]}, "run_times": {"this_property": ["r²SCAN single point with electric field gradients, 2 runs (16 atoms): 29 s (448 k-points) and 76 s (896 k-points) on 16 vCPUs (AMD EPYC).", "r²SCAN single point (16 atoms, 448 k-points): 31 s on 16 vCPUs (AMD EPYC).", "Together these used 36 vCPU-minutes."]}}